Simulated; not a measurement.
{"formula": "CaB5O8(OH)·H2O", "space_group": "P2_1/c", "property": "point defect", "of": {"defect": "Gd on Ca's site"}, "method": {"name": "r²SCAN+rVV10 supercell at one k-point, searched from several starting structures in PBEsol, corrected for its size, and set against HSE06's band edges, with the 4f electrons of Gd held in the core, as many as Gd³⁺ has", "program": "VASP 6.6.1, with our DFT code for the band edges and the permittivity, and pydefect 0.10.1 for the correction", "known_error": "This sort of defect wasn't checked systematically, but donors' levels deeper than 0.1 eV were 0.4 eV from measured ones on average, and anion vacancies' 0.6 eV; any level at which the 4f shell of Gd gains or loses an electron is missing, and so is any charge that needs one; formation energies were 0.5 eV off for Schottky and Frenkel pairs, nearly all in halides, and a like calculation of neutral oxygen vacancies was 0.8 eV off."}, "notes": ["Charges from +1 to −1 were calculated, in a supercell of 228 atoms whose images lie 11.2 Å apart. There, at one mean-value k-point, away from Γ, VASP relaxed eleven defect structures with PBEsol, and then, with r²SCAN+rVV10, the best at each charge that the defect held. A relaxation stops, often at its first step in the second functional, once it is predicted to gain under 4 meV more in the first or 8 meV in the second, and that gain is counted. One that runs out of steps may have up to 50 meV left. The size correction (after Kumagai and Oba) uses a static permittivity of 6.0 to 8.0 by axis.", "This Gd has its usual valence at a charge of +1, so at −1 the last electrons may be trapped on the host's atoms beside it. Only the nearest neighbours are listed, so longer bonds may be left out.", "The remaining notes are on the crystal's structure and ground state.", "The gap in r²SCAN+rVV10 is typically 20 to 30% too narrow, by our tests."], "caution": "Some of these results are doubtful; see the notes after them.", "structure": {"cell": {"a": 6.511, "b": 19.355, "c": 6.513, "beta": 119.4}, "sites": [["Ca", "4e", 0.1813, 0.1933, 0.0414], ["H", "4e", 0.1213, 0.0391, -0.0542], ["H", "4e", 0.1764, 0.5426, 0.093], ["H", "4e", 0.374, 0.0519, 0.1571], ["B", "4e", 0.0872, 0.155, 0.551], ["B", "4e", 0.2222, 0.6841, 0.3487], ["B", "4e", 0.3229, 0.6716, 0.0417], ["B", "4e", 0.3239, 0.0491, 0.6478], ["B", "4e", 0.4866, 0.6599, 0.7685], ["O", "4e", 0.0099, 0.1912, 0.3204], ["O", "4e", 0.0921, 0.6659, 0.8764], ["O", "4e", 0.1082, 0.0813, 0.5249], ["O", "4e", 0.2149, 0.0718, 0.0677], ["O", "4e", 0.2724, 0.6905, 0.5745], ["O", "4e", 0.3, 0.1884, 0.7257], ["O", "4e", 0.3337, 0.5217, 0.1632], ["O", "4e", 0.3902, 0.6721, 0.282], ["O", "4e", 0.4733, 0.5855, 0.7393], ["O", "4e", 0.5023, 0.6781, 0.9968]], "relaxed_in": "r²SCAN+rVV10", "starting_structure": "a measured one from the Crystallography Open Database"}, "values": {"stable_charges": null, "transition_levels": null}, "ground_state": {"method": "r²SCAN+rVV10", "program": "our DFT code", "energy_above_hull_meV_per_atom": 8, "magnetic_order": "none"}, "notes_on_the_results": {"notes": ["The band edges are HSE06's, by our DFT code, 7.3 eV apart. Aligned by the mean electrostatic potential, HSE06's valence-band top lies 0.82 eV below r²SCAN+rVV10's, and its conduction-band bottom 0.46 eV above r²SCAN+rVV10's, whose gap is 6.04 eV with the supercell's settings. Unless it is said below, a deep level stays put while those edges move, so its depth changes by that edge's shift.", "The defect's levels aren't settled, since at a charge of −1 a run didn't finish or didn't settle.", "The study goes on without counting those runs of the defect, so none of the numbers below is settled. As the Fermi level rises through the gap, the defect's charge goes from +1 to −1. (+1/−1) lies 5.30 eV above the valence-band top and 2.02 eV below the conduction-band bottom. It takes more than one electron at once (negative U), and there the charge 0 lies 0.66 eV higher. A missing state could only deepen the donor level.", "At a charge of +1, it has 9 O at 2.33 to 2.69 Å, where Ca had 9 O at 2.36 to 2.70 Å. At a charge of −1, it has 9 O at 2.34 to 2.70 Å, where Ca had 9 O at 2.36 to 2.70 Å, and one B atom has moved 0.8 Å off its site.", "Formation energy, not settled: 1.01 eV with the Fermi level in mid-gap (−2.66 eV at the valence-band top and 0.63 eV at the conduction-band bottom), under the conditions of growth that favour the defect most, with chemical potentials, counted from the elements at 0 K, of −7.94 eV for Gd and −6.19 eV for Ca, in equilibrium with H₂ gas at 1000 K and 1 bar, solid CaB₄O₇ from the Materials Project, solid CaB₃O₄(OH)₃ from the Materials Project, solid Ca₂B₁₀O₁₆[B(OH)₃](OH)₂·H₂O and solid GdB₆O₉(OH)₃ (structure by analogy). Where the energy is below zero, the defect would form until it had moved the Fermi level. These energies put the crystal 8 meV per atom above its competing phases of other formulas, which is within the functional's error, so it is taken as level with them, which narrows the chemical potentials' range or fixes them.", "At a charge of −1 at least one starting structure didn't settle, or rearranged the whole cell, and is left out. The 4f electrons of Gd are held in the core, so any band edge, level or trapping that they would bring is left out."]}, "run_times": {"this_property": ["Our DFT code, r²SCAN single point, 2 runs (76 atoms): 13 s (12 k-points) and 36 s (72 k-points) on 16 vCPUs (AMD EPYC).", "Our DFT code, r²SCAN single point with band energies, 4 runs (76 atoms): from 15 s (12 k-points, bands at 10 k-points) to 41 s (12 k-points, bands at 54 k-points) on 16 vCPUs (AMD EPYC), summing to 97 s.", "Our DFT code, HSE06 single point with band energies (76 atoms, 9 k-points, bands at 1 k-point): 2.4 min on 32 vCPUs (AMD EPYC).", "Our DFT code, r²SCAN DFPT Γ-point phonons, permittivity and Born charges with their ground state (76 atoms, 12 k-points, further k-points of its own for the field's response): 4.3 min on 16 vCPUs (AMD EPYC).", "pydefect, finite-size charge corrections, 10 runs: 2 to 5 s each on 4 vCPUs, summing to 31 s.", "Its runs, timed or not, include those on the perfect crystal, and any on an element, but not those behind its hull of competing phases."]}}